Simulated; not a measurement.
{"formula": "NbIrSi", "space_group": "Pnma", "property": "shifts of the vibrations at Γ with pressure", "method": {"name": "harmonic modes at Γ, from force constants by perturbation theory in r²SCAN, in cells with 2% less and more volume, with the shape and atoms relaxed", "program": "The DFT code, with our own scripts for the modes and their slopes", "known_error": "In our only test on a metal, Sb, the slope was nearly twice the measured one, while in 14 insulators without moments, half of 62 measured slopes, all under 10 cm⁻¹ per GPa, were met within 0.4."}, "notes": ["A Grüneisen parameter is −d ln ν/d ln V, and a slope is that times the frequency over the bulk modulus, both at zero pressure and 0 K.", "In our tests, two codes' Grüneisen parameters differed by up to 0.15 for lines above 170 cm⁻¹, and mostly by up to 0.4 for those from 90 to 150, and none under 90 was compared. For a line near 90 cm⁻¹ that pressure softens fast, they were −5.9 and −4.4.", "In our tests on 20 non-magnetic metals in r²SCAN, 1.5 times the k-points along each axis changed the highest line's Grüneisen parameter by 3% or less in 18, and by 10 and 14% in the other two.", "The k-points can move a metal's low modes far: in our tests a denser mesh raised one by half in one metal, and made a large imaginary one real in another.", "The values leave out spin–orbit coupling."], "caution": "Some of these results are doubtful; see the notes after them.", "structure": {"cell": {"a": 6.437, "b": 3.788, "c": 7.283}, "sites": [["Nb", "4c", 0.0237, 0.25, 0.1719], ["Ir", "4c", 0.1453, 0.25, 0.564], ["Si", "4c", 0.2703, 0.25, 0.8757]], "relaxed_in": "r²SCAN", "starting_structure": "a measured one from the Crystallography Open Database"}, "values": {"highest_mode_slope_cm-1_per_GPa": 2.9, "highest_mode_gruneisen_parameter": 1.67, "least_gruneisen_parameter_of_modes_from_50_cm-1": 1.46, "modes": [{"frequency_cm-1": 88, "symmetry": "Au", "allowed_in": "neither Raman nor infrared", "gruneisen_parameter": 2.5, "slope_cm-1_per_GPa": 0.8, "kinetic_energy_and_motion": "Ir 91%"}, {"frequency_cm-1": 114, "symmetry": "B1u", "allowed_in": "infrared", "gruneisen_parameter": 1.5, "slope_cm-1_per_GPa": 0.7, "kinetic_energy_and_motion": "Ir 84%"}, {"frequency_cm-1": 125, "symmetry": "Ag", "allowed_in": "Raman", "gruneisen_parameter": 1.9, "slope_cm-1_per_GPa": 0.9, "kinetic_energy_and_motion": "Ir 93%"}, {"frequency_cm-1": 125, "symmetry": "B3u", "allowed_in": "infrared", "gruneisen_parameter": 2.2, "slope_cm-1_per_GPa": 1.1, "kinetic_energy_and_motion": "Ir 83%, Nb 16%"}, {"frequency_cm-1": 136, "symmetry": "B1g", "allowed_in": "Raman", "gruneisen_parameter": 2.1, "slope_cm-1_per_GPa": 1.1, "kinetic_energy_and_motion": "Ir 65%, Nb 25%"}, {"frequency_cm-1": 137, "symmetry": "B2g", "allowed_in": "Raman", "gruneisen_parameter": 2.1, "slope_cm-1_per_GPa": 1.1, "kinetic_energy_and_motion": "Ir 95%"}, {"frequency_cm-1": 143, "symmetry": "B3g", "allowed_in": "Raman", "gruneisen_parameter": 2.4, "slope_cm-1_per_GPa": 1.3, "kinetic_energy_and_motion": "Ir 85%"}, {"frequency_cm-1": 155, "symmetry": "B1g", "allowed_in": "Raman", "gruneisen_parameter": 2.3, "slope_cm-1_per_GPa": 1.4, "kinetic_energy_and_motion": "Nb 69%, Ir 30%"}, {"frequency_cm-1": 155, "symmetry": "Au", "allowed_in": "neither Raman nor infrared", "gruneisen_parameter": 2.5, "slope_cm-1_per_GPa": 1.5, "kinetic_energy_and_motion": "Nb 96%"}, {"frequency_cm-1": 158, "symmetry": "Ag", "allowed_in": "Raman", "gruneisen_parameter": 1.9, "slope_cm-1_per_GPa": 1.2, "kinetic_energy_and_motion": "Ir 70%, Nb 22%"}, {"frequency_cm-1": 158, "symmetry": "B2u", "allowed_in": "infrared", "gruneisen_parameter": 2.6, "slope_cm-1_per_GPa": 1.6, "kinetic_energy_and_motion": "Nb 65%, Ir 34%"}, {"frequency_cm-1": 164, "symmetry": "B3g", "allowed_in": "Raman", "gruneisen_parameter": 2.5, "slope_cm-1_per_GPa": 1.6, "kinetic_energy_and_motion": "Nb 88%"}, {"frequency_cm-1": 178, "symmetry": "B2g", "allowed_in": "Raman", "gruneisen_parameter": 1.81, "slope_cm-1_per_GPa": 1.2, "kinetic_energy_and_motion": "Ir 96%"}, {"frequency_cm-1": 184, "symmetry": "B1u", "allowed_in": "infrared", "gruneisen_parameter": 2.15, "slope_cm-1_per_GPa": 1.5, "kinetic_energy_and_motion": "Nb 62%, Ir 34%"}, {"frequency_cm-1": 185, "symmetry": "Ag", "allowed_in": "Raman", "gruneisen_parameter": 1.52, "slope_cm-1_per_GPa": 1.1, "kinetic_energy_and_motion": "Nb 69%, Ir 22%"}, {"frequency_cm-1": 186, "symmetry": "B3u", "allowed_in": "infrared", "gruneisen_parameter": 1.93, "slope_cm-1_per_GPa": 1.4, "kinetic_energy_and_motion": "Nb 61%, Ir 32%"}, {"frequency_cm-1": 192, "symmetry": "B2g", "allowed_in": "Raman", "gruneisen_parameter": 2.15, "slope_cm-1_per_GPa": 1.6, "kinetic_energy_and_motion": "Nb 86%"}, {"frequency_cm-1": 195, "symmetry": "B3u", "allowed_in": "infrared", "gruneisen_parameter": 2.03, "slope_cm-1_per_GPa": 1.5, "kinetic_energy_and_motion": "Nb 80%, Ir 20%"}, {"frequency_cm-1": 204, "symmetry": "Ag", "allowed_in": "Raman", "gruneisen_parameter": 1.94, "slope_cm-1_per_GPa": 1.5, "kinetic_energy_and_motion": "Nb 90%"}, {"frequency_cm-1": 209, "symmetry": "B1u", "allowed_in": "infrared", "gruneisen_parameter": 2.15, "slope_cm-1_per_GPa": 1.7, "kinetic_energy_and_motion": "Nb 85%"}, {"frequency_cm-1": 215, "symmetry": "B2g", "allowed_in": "Raman", "gruneisen_parameter": 2.13, "slope_cm-1_per_GPa": 1.8, "kinetic_energy_and_motion": "Nb 98%"}, {"frequency_cm-1": 362, "symmetry": "B3u", "allowed_in": "infrared", "gruneisen_parameter": 1.62, "slope_cm-1_per_GPa": 2.2, "kinetic_energy_and_motion": "Si 86%"}, {"frequency_cm-1": 368, "symmetry": "Ag", "allowed_in": "Raman", "gruneisen_parameter": 1.61, "slope_cm-1_per_GPa": 2.3, "kinetic_energy_and_motion": "Si 84%"}, {"frequency_cm-1": 368, "symmetry": "B2g", "allowed_in": "Raman", "gruneisen_parameter": 1.47, "slope_cm-1_per_GPa": 2.1, "kinetic_energy_and_motion": "Si 95%; stretches Ir–Si"}, {"frequency_cm-1": 382, "symmetry": "B1u", "allowed_in": "infrared", "gruneisen_parameter": 1.46, "slope_cm-1_per_GPa": 2.1, "kinetic_energy_and_motion": "Si 90%"}, {"frequency_cm-1": 391, "symmetry": "Au", "allowed_in": "neither Raman nor infrared", "gruneisen_parameter": 1.72, "slope_cm-1_per_GPa": 2.6, "kinetic_energy_and_motion": "Si 95%; stretches Ir–Si"}, {"frequency_cm-1": 400, "symmetry": "B3g", "allowed_in": "Raman", "gruneisen_parameter": 1.69, "slope_cm-1_per_GPa": 2.6, "kinetic_energy_and_motion": "Si 94%; stretches Ir–Si"}, {"frequency_cm-1": 402, "symmetry": "B1u", "allowed_in": "infrared", "gruneisen_parameter": 1.93, "slope_cm-1_per_GPa": 3.0, "kinetic_energy_and_motion": "Si 92%; stretches Ir–Si"}, {"frequency_cm-1": 402, "symmetry": "B2u", "allowed_in": "infrared", "gruneisen_parameter": 1.73, "slope_cm-1_per_GPa": 2.7, "kinetic_energy_and_motion": "Si 91%; stretches Ir–Si"}, {"frequency_cm-1": 407, "symmetry": "B1g", "allowed_in": "Raman", "gruneisen_parameter": 1.74, "slope_cm-1_per_GPa": 2.7, "kinetic_energy_and_motion": "Si 89%; stretches Ir–Si"}, {"frequency_cm-1": 410, "symmetry": "B3u", "allowed_in": "infrared", "gruneisen_parameter": 1.86, "slope_cm-1_per_GPa": 2.9, "kinetic_energy_and_motion": "Si 97%; stretches Ir–Si"}, {"frequency_cm-1": 411, "symmetry": "Ag", "allowed_in": "Raman", "gruneisen_parameter": 1.89, "slope_cm-1_per_GPa": 3.0, "kinetic_energy_and_motion": "Si 94%; stretches Ir–Si"}, {"frequency_cm-1": 448, "symmetry": "B2g", "allowed_in": "Raman", "gruneisen_parameter": 1.67, "slope_cm-1_per_GPa": 2.9, "kinetic_energy_and_motion": "Si 93%; stretches Ir–Si"}], "bulk_modulus_GPa": 261, "percent_change_of_axes_for_1_percent_of_volume": {"a": 0.36, "b": 0.36, "c": 0.29}}, "ground_state": {"method": "r²SCAN", "program": "dft", "energy_above_hull_meV_per_atom": 0, "magnetic_order": "none"}, "notes_on_the_results": {"notes": ["If it's really a metal, free electrons largely hide the infrared lines.", "A separate calculation of its harmonic spectrum, by frozen waves, found no imaginary mode at its own wavevectors."]}, "run_times": {"this_property": ["r²SCAN relaxation in a fixed cell, 6 runs (12 atoms, 500 k-points): from 14 s (2 steps) to 18 s (4 steps) on 16 vCPUs (AMD EPYC), summing to 1.7 min.", "r²SCAN DFPT Γ-point phonons with their ground state, 3 runs (12 atoms, 500 k-points): 10 to 15 min each on 16 vCPUs (AMD EPYC), summing to 39 min.", "Together these used 11 vCPU-hours."]}}